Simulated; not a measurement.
{"formula": "CoNiRh", "space_group": "P2_1/m", "property": "band gap", "method": {"name": "HSE06, without phonons or spin–orbit coupling", "program": "dft", "known_error": "In our tests HSE06 closed several narrow gaps, of up to 0.3 eV, and an optical one of 0.75 eV. A zero can also be false where the real crystal has a lower symmetry."}, "notes": ["The remaining notes are on the crystal's structure and ground state.", "r²SCAN puts the magnetic metals Cr, Fe and Co too low in energy beside many of their compounds, so one that has been made can seem unstable, most of all where that element is among its competing phases.", "r²SCAN can give a metal moments that are too large, or that the real one lacks, and can choose the wrong order."], "caution": "The crystal's structure or ground state is in some doubt; see the notes after the results.", "values": {"band_gap_eV": 0.0}, "structure": {"cell": {"a": 4.406, "b": 2.608, "c": 6.433, "beta": 104.09}, "sites": [["Co", "2e", 0.2329, 0.25, 0.4937], ["Ni", "2e", 0.0237, 0.25, 0.8324], ["Rh", "2e", 0.4786, 0.25, 0.1782]], "relaxed_in": "r²SCAN", "starting_structure": "a calculated one from the Alexandria database"}, "ground_state": {"method": "r²SCAN", "program": "dft", "energy_above_hull_meV_per_atom": 41, "band_gap_eV": 0.0, "magnetic_order": "ferromagnetic"}, "notes_on_the_results": {"notes": ["Neither spin has a gap at the Fermi level in HSE06.", "The remaining notes are on the crystal's structure and ground state.", "The ground state leaves out spin–orbit coupling, which is strong on Rh, and can change or remove the moments, and with them the order and any gap."]}, "run_times": {"this_property": ["HSE06 single point with band energies (6 atoms, 216 k-points, bands at 12 k-points, spin-polarised): 56 s on 16 vCPUs (Intel Xeon).", "HSE06 single point (6 atoms, 216 k-points, spin-polarised): 54 s on 16 vCPUs (Intel Xeon).", "Together these used 29 vCPU-minutes."]}}